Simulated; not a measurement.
{"formula": "Y2MnCrO6", "space_group": "P2_1/c", "property": "surface energy and band edges", "of": {"face": "(0 0 1)", "terminations": ["1.5 O (out of 2 O), with MnCr at 0.40 Å beneath it as cut", "0.5 O (out of 2 O), with Y2O2 at 1.43 Å beneath it as cut"]}, "method": {"name": "r²SCAN+U (U = 1.7 eV on Mn and 1 eV on Cr) on a slab", "program": "dft"}, "notes": ["The cut shares one plane's atoms unevenly between the two sides, and a face that ends in a whole plane can have very different values.", "The slab's two sides differ, so its energy and stress are their means, and any pair of numbers is in the order of the terminations.", "With a U, the d or f electrons at a face may have several states, and no other was sought.", "The slab is bare and stoichiometric. A learned potential (PET-OMat) chose its cut.", "The remaining notes are on the crystal's structure and ground state.", "In our tests on oxides, the gap in r²SCAN with a U missed measured ones by 0.5 eV on average, and was about as often too wide as too narrow.", "r²SCAN+U can choose the wrong magnetic order, or give one to a crystal that really has none."], "caution": "Some of these results are doubtful; see the notes after them.", "values": {"mean_surface_energy_J_per_m2": null, "ionisation_energy_eV": null, "electron_affinity_eV": null}, "structure": {"cell": {"a": 5.291, "b": 5.679, "c": 9.047, "beta": 125.21}, "sites": [["Y", "4e", 0.2696, 0.0741, 0.7506], ["Mn", "2a", 0, 0, 0], ["Cr", "2d", 0.5, 0, 0.5], ["O", "4e", 0.1359, 0.0373, 0.2445], ["O", "4e", 0.2534, 0.6838, 0.0568], ["O", "4e", 0.3649, 0.1953, 0.0524]], "relaxed_in": "r²SCAN+U (U = 1.7 eV on Mn and 1 eV on Cr)", "starting_structure": "a calculated one from the Materials Project", "slab": {"atoms": 120, "thickness_A": 22.2, "surface_cell": {"a": 7.76, "b": 7.76, "gamma": 94.1}}}, "ground_state": {"method": "r²SCAN+U", "program": "dft", "energy_above_hull_meV_per_atom": 26, "magnetic_order": "antiferromagnetic"}, "notes_on_the_results": {"notes": ["As cut, the slab has an electric field inside, from a polar cut or from charge that passes between its sides, and it wasn't relaxed. Another termination of this face needn't have one. Such a field tilts a slab's levels, and makes its energy depend on its thickness. So its figures are unreliable, and none is given as a value.", "The cut breaks 18.3 Y–O (2.25 to 2.63 Å), 5.0 Cr–O (1.95 to 1.99 Å) and 5.0 Mn–O (1.90 to 2.12 Å) bonds per nm², for the two new faces together.", "The remaining notes are on the crystal's structure and ground state.", "Another structure of this formula, one from the Materials Project in space group P2_1/c too but with its atoms arranged differently, lies 17 meV per atom below the crystal."], "on_the_method": {"known_error": "None applies, since it gives no value."}}, "run_times": {"this_property": ["The learned potential PET-OMat, first guess at the structure, which DFT may not use (40 atoms): 13 s on 4 vCPUs (AMD EPYC).", "The learned potential PET-OMat, screening and relaxations of candidate slabs, 5 runs: from 89 s (at most 96 atoms, 1 face) to 11 min (at most 200 atoms, 9 faces) on 16 vCPUs, summing to 18 min.", "r²SCAN+U relaxation in a fixed cell, 10 runs (spin-polarised): from 77 s (40 atoms, 27 k-points, 5 steps) to 8.8 min (160 atoms, 3 k-points, cell with vacuum, 7 steps) on 16 vCPUs (AMD EPYC), summing to 39 min.", "r²SCAN+U relaxation in a fixed cell (240 atoms, 3 k-points, spin-polarised, cell with vacuum, 6 steps): 8.9 min on 32 vCPUs (AMD EPYC).", "r²SCAN+U single point, 19 runs (spin-polarised): from 45 s (40 atoms, 45 k-points) to 8.1 min (240 atoms, 3 k-points, cell with vacuum) on 16 vCPUs (AMD EPYC), summing to 61 min.", "r²SCAN+U single point, 2 runs (120 atoms, 49 k-points, spin-polarised, cell with vacuum): 18 to 48 min each on 32 vCPUs (AMD EPYC).", "r²SCAN+U single point with band energies, 5 runs (spin-polarised): from 17 s (40 atoms, 16 k-points, bands at 1 k-point) to 22 min (240 atoms, 3 k-points, bands at 11 k-points, cell with vacuum) on 16 vCPUs (AMD EPYC), summing to 46 min.", "HSE06 single point with band energies (40 atoms, 16 k-points, bands at 2 k-points, spin-polarised): 3.0 min on 16 vCPUs (AMD EPYC).", "HSE06 single point, 4 runs (spin-polarised, cell with vacuum): from 74 min (80 atoms, 4 k-points) to 6.8 h (160 atoms, 2 k-points) on 32 vCPUs, summing to 11 h.", "Together these used 430 vCPU-hours.", "These runs were for 6 cuts of its faces together."]}}